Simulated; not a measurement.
{"formula": "Ag3Sn2Ge3P6", "space_group": "I-43m", "property": "surface energy and band edges", "of": {"face": "(1 0 0)", "termination": "half a plane of Ge, with 2 Sn at 0.46 Å beneath it as cut"}, "method": {"name": "r²SCAN on a slab, with HSE06 for the band edges that are marked so", "program": "dft", "known_error": "In our tests on ten faces, ionisation energies were on average 0.4 eV off in HSE06 and 0.8 in r²SCAN, and up to 1.1 and 1.7 too low (MgO), and seven faces' affinities 0.3 and 0.4 eV off on average, and up to 0.9 and 1.2; the surface energy is untested."}, "notes": ["The band edges given are the crystal's own.", "Broken Ge–P bonds may be left dangling, and a face that rebonds can have a far lower energy and other band edges.", "The surface stress is rough: in our test on one face of a metal, it went from 0.8 to 1.9 N/m with the mesh and the thickness.", "The cut leaves half of one plane on each side, and a face that ends in a whole plane can have very different values.", "The cut breaks 7.2 Sn–P (2.62 Å), 3.6 Ag–P (2.60 Å) and 3.6 Ge–P (2.34 Å) bonds per nm², for the two new faces together.", "The slab is bare and stoichiometric. A learned potential (PET-OMat) chose its cut and starting positions, from which r²SCAN relaxed it, with its middle held. A reconstruction may have been missed.", "The values leave out spin–orbit coupling."], "caution": "Some of these results are doubtful; see the notes after them.", "values": {"surface_energy_J_per_m2": 0.94, "ionisation_energy_eV": 4.6, "electron_affinity_eV": 4.27, "ionisation_energy_hse06_eV": 4.6, "electron_affinity_hse06_eV": 4.1, "work_function_eV": 4.76, "gap_at_face_eV": 0.0, "tensile_surface_stress_averaged_over_directions_N_per_m": 2.1, "outer_atoms_move_out_from_slab_middle_A": {"Ge": -0.02}}, "structure": {"cell": {"a": 10.541}, "sites": [["Ag", "12e", 0.1941, 0, 0], ["Sn", "8c", 0.2064, 0.2064, 0.2064], ["Ge", "12d", 0.25, 0.5, 0], ["P", "24g", 0.1253, 0.1253, 0.6341]], "relaxed_in": "r²SCAN", "starting_structure": "a measured one from the Crystallography Open Database", "slab": {"atoms": 84, "thickness_A": 15.8, "surface_cell": {"a": 10.54, "b": 10.54, "gamma": 90.0}}}, "ground_state": {"method": "r²SCAN", "program": "dft", "energy_above_hull_meV_per_atom": 0, "magnetic_order": "none"}, "notes_on_the_results": {"notes": ["Relaxing forms new P–P bonds of 2.14 Å.", "The face has states of its own at the Fermi level. Moments or a larger reconstruction could open a gap and lower the energy.", "In the slab's middle the Fermi level lies 0.2 eV under the crystal's gap. In a thick crystal, charge would pass between the face and the inside and bend the bands, so the ionisation energy and the affinity may be too low by about as much.", "HSE06 was run on a mesh that is coarse for a slab with no gap, so its band edges are less sure.", "The surface stress isn't converged with thickness: a thinner slab gives 1.8 N/m.", "Another cut of this face, which the learned potential puts about as low or lower, wasn't calculated to the end or failed a check.", "The remaining notes are on the crystal's structure and ground state.", "The ground state's band edges weren't searched for again with spin–orbit coupling, so its gap with that may be too wide.", "In r²SCAN, a gap as narrow as this crystal's is often half the real one, or less."]}, "run_times": {"this_property": ["The learned potential PET-OMat, first guess at the structure, which DFT may not use (28 atoms): 7 s on 4 vCPUs (AMD EPYC).", "The learned potential PET-OMat, screening and relaxations of candidate slabs, 4 runs: from 98 s (at most 128 atoms, 1 face) to 5.5 min (at most 128 atoms, 6 faces) on 16 vCPUs (AMD EPYC), summing to 13 min.", "r²SCAN single point, 29 runs: from 21 s (56 atoms, 4 k-points, cell with vacuum) to 13 min (168 atoms, 18 k-points, cell with vacuum) on 16 vCPUs, summing to 98 min.", "r²SCAN single point, 6 runs (28 atoms): from 48 s (64 k-points) to 9.2 min (384 k-points) on 4 vCPUs, summing to 25 min.", "r²SCAN relaxation in a fixed cell, 14 runs (cell with vacuum): from 60 s (56 atoms, 9 k-points, 7 steps) to 11 min (140 atoms, 12 k-points, 9 steps) on 16 vCPUs, summing to 48 min.", "HSE06 single point with band energies (28 atoms, 3×3×3 k-mesh, bands at 4 k-points): 56 s on 32 vCPUs (AMD EPYC).", "r²SCAN single point with band energies, 2 runs (28 atoms, bands at 1 k-point): 12 s (3×3×3 k-mesh) and 13 s (32 k-points) on 4 vCPUs (AMD EPYC).", "r²SCAN single point with band energies (84 atoms, 16 k-points, bands at 14 k-points, cell with vacuum): 3.5 min on 16 vCPUs (AMD EPYC).", "HSE06 single point, 5 runs (cell with vacuum): from 2.6 min (56 atoms, 4 k-points) to 14 min (84 atoms, 6 k-points) on 16 vCPUs (AMD EPYC), summing to 38 min.", "Together these used 56 vCPU-hours.", "These runs were for 7 cuts of its faces together."]}}